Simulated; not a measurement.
{"step": "Co(CH3N(CH3)CH2CHN(CH3)CH3)* → Co* + CH3N(CH3)CH2CHN(CH3)CH3*", "face": "CoSi₂(111)", "about": "Part of a network of reactions for the thermal atomic layer deposition of CoSi2 on itself. The slab was cut from the crystal at rev-vdW-DF2's lattice (a = 5.349 Å), and is 10.7 Å thick, with its lowest 50% of atoms held and Si outermost. In rev-vdW-DF2 it had the lowest surface energy of 18 endings of 9 low-index faces that aren't polar, each in its smallest cell, at chemical potentials midway between those of the film's equilibria with its two neighbouring solids. In rev-vdW-DF2's tests of this slab with Cl, CO and an adatom, a finer k-mesh than the energies' moved an energy of adsorption by up to 0.02 eV (1.6%), a wider cell (where the site was the same) by 0.01 eV (1.2%), and more held layers by 0.09 eV (7.5%), where the percentages are of those energies' mean size.", "method": "Plane-wave PAW DFT in our DFT code. rev-vdW-DF2 made the structures and vibrations, from starts that learned potentials proposed, and r²SCAN+rVV10, optB88-vdW and RPBE are single points on those structures. optB88-vdW is close kin to rev-vdW-DF2, so their agreement shows little, and RPBE has no dispersion, so it binds large fragments too weakly. A star marks what is adsorbed. Each fragment is alone in its cell on a clean face, where a film that grows is crowded and rough. Energies are electronic, with no zero-point energy unless they say so. The slab is Co36Si72, with its lowest 54 atoms held, in a cell of 1.12 nm² by 27.5 Å, with a dipole correction. Its k-mesh is 2×2 shifted for structures and 3×3 shifted for energies, which are extrapolated from a Gaussian smearing of 0.2 eV. Each energy had a search for lower electronic states. rev-vdW-DF2's also tested for a magnet, and the other methods have spin only where it found one. Wavenumbers are with the slab held still, so by the reduced mass the stretch of a bond to one of its atoms is too low, by up to about half where that atom is much the lighter. Reactants and products are each at their lowest found, and apart, from runs that aren't among those timed here. Atoms count as bonded within 1.22 times the sum of their covalent radii plus 0.1 Å, and hollows of different stacking aren't told apart.", "search": "The learned potential PET-MAD began 32 scans, and refined the lowest, which it also tried at 24 other places. Another learned potential climbed from 32 copies of the lowest tops. DFT tried 3 of the lowest paths, and a lower one may exist. Moves between sites and conformers are taken to be faster than the step. One calculator jumped between all these structures, which is the likely cause of any warning on its trajectory's energy.", "known_errors": ["Against 15 barriers of small molecules on Ru, Rh, Ir and NiAl, derived from measurements (three are those of functionals that match molecular beams, one of them RPBE), the mean absolute error was 0.41 eV (46% of the mean size) in rev-vdW-DF2, 0.50 (55%) in r²SCAN+rVV10, 0.35 (39%) in optB88-vdW and 0.16 (18%) in RPBE. On average rev-vdW-DF2 put the 7 from the gas 0.56 eV (77%) too low, the 5 splittings on the surface 0.29 eV (31%) too low and the 3 recombinations 0.28 eV (22%) too high. In rev-vdW-DF2, 29 differences between them of over 0.2 eV (0.87 on average) were 58% off, and 86% had the right sign. So rev-vdW-DF2 missed our pass mark (0.2 eV and 25%, with differences under 50% off and 85% right in sign). RPBE met it. Trends between faces are barely tested. No measured case had a halogen, a precursor or a large ligand, or was on Mo or a silicide.", "In all 26 whole reactions that were checked against tabulated enthalpies (of metal halides, carbonyls and RuO₄), all four methods put the way from the gaseous precursor to the film too far uphill, by a mean 1.6 to 1.9 eV a molecule (47% to 57% of the mean size). Their spread doesn't show this error, and how it's shared among the steps is unknown.", "A random 162 steps were searched again on PET-MAD alone, about three times as hard and from another seed. In rev-vdW-DF2 its top was over 0.1 eV lower (about 14% of a typical barrier) in 24, and that much higher in 11. Only 10 of the lower ones were converged saddles that lead to the products, and those were at most 0.5 eV lower.", "As a test of the program alone, VASP made r²SCAN+rVV10 single points on the same structures for 1099 steps of smaller fragments without spin. Its barriers differed from our DFT code's by a mean 0.004 eV (0.6% of their mean size), and by at most 0.03."], "outcome": "The top is a saddle that was converged on DFT's forces, with a negative curvature along its mode. DFT relaxations from its two sides gave the structures before and after it. Those could stop at 0.05 eV/Å, so either may be a shelf and no true minimum.", "top_above_the_reactants_eV": {"rev-vdW-DF2": 0.92, "r²SCAN+rVV10": 0.78, "optB88-vdW": 0.86, "RPBE": 0.86, "range": "0.14 eV, 16% of their mean size (0.14 eV without RPBE)"}, "reaction_energy_eV": {"rev-vdW-DF2": 0.27, "r²SCAN+rVV10": -0.11, "optB88-vdW": 0.32, "RPBE": 0.51, "range": "0.62 eV, 205% of their mean size (0.43 eV without RPBE)", "signs": "differ"}, "rates": {"about": "By transition-state theory, at kT/h over the highest in free energy of the top and the two sides, with no tunnelling, diffusion or count of equivalent paths. Where two fragments meet, a constant is per site, and is to be multiplied by both coverages. The adsorbate's atoms vibrate harmonically on a rigid slab, with imaginary modes and those under 50 cm⁻¹ raised to that, which understates the entropy of what is loosely bound.", "°C": [200, 300, 400], "forward": {"rev-vdW-DF2_zero_point_change_to_the_top_eV": -0.08, "rev-vdW-DF2_prefactor_over_the_top_at_300_°C_per_s": "3.5e+13", "log10_rate_constant_per_s": {"rev-vdW-DF2": [4.5, 6.1, 7.3], "r²SCAN+rVV10": [5.9, 7.3, 8.3], "optB88-vdW": [5.1, 6.6, 7.7], "RPBE": [5.1, 6.6, 7.7], "range": [1.4, 1.2, 1.0], "range_without_RPBE": [1.4, 1.2, 1.0]}}, "backward": {"rev-vdW-DF2_zero_point_change_to_the_top_eV": -0.08, "rev-vdW-DF2_prefactor_over_the_top_at_300_°C_per_s": "1.8e+14", "log10_rate_constant_per_s": {"rev-vdW-DF2": [8.2, 9.3, 10.1], "r²SCAN+rVV10": [5.5, 7.1, 8.2], "optB88-vdW": [9.3, 10.2, 10.9], "RPBE": [11.3, 11.9, 12.3], "range": [5.8, 4.8, 4.1], "range_without_RPBE": [3.8, 3.1, 2.7]}}}, "in_rev-vdW-DF2": {"apart": {"Co(CH3N(CH3)CH2CHN(CH3)CH3)*": "Co to 3 Co and 4 Si; N to 1 Si", "Co*": "Co to 3 Co and 4 Si", "CH3N(CH3)CH2CHN(CH3)CH3*": "N to 1 Si (×2); C to 1 Co"}, "along_the_path": {"before": {"eV_against_the_top_on_the_structures_mesh": -0.52, "parting_Co1–N6_Å": 2.11, "bonded": "Co to 3 Co and 4 Si; C to 1 Si; N to 1 Si"}, "top": {"eV_against_the_top_on_the_structures_mesh": 0.0, "parting_Co1–N6_Å": 3.21, "bonded": "Co to 3 Co and 4 Si; C to 1 Si; N to 1 Si"}, "after": {"eV_against_the_top_on_the_structures_mesh": -0.41, "parting_Co1–N6_Å": 3.45, "bonded": "Co to 3 Co and 4 Si; C to 1 Si; N to 1 Si"}}, "at_the_top": {"bonds_to_the_slab_Å": {"Co1–Si(s)": [2.15, 2.27, 2.27, 2.35], "Co1–Co(s)": [2.47, 2.47, 2.49], "C11–Si(s)": [2.04], "N16–Si(s)": [2.1]}, "own_bonds_Å": {"C2–N6": 1.44, "N6–C7": 1.44, "N6–C11": 1.44, "C11–C13": 1.54, "C13–N16": 1.5, "N16–C17": 1.48, "N16–C21": 1.49}, "bader_charge_e": -0.76, "bader_charges_e": {"Co1": -0.34, "C2": 0.37, "N6": -1.05, "C7": 0.35, "C11": -0.1, "C13": 0.27, "N16": -1.08, "C17": 0.27, "C21": 0.27}, "work_function_eV": {"clean": 5.15, "with_it": 3.54}, "d_band_centre_of_the_bonded_atoms_when_clean_eV": -1.26, "moment_of_the_cell_μB": 0.58, "largest_move_of_a_slab_atom_Å": 0.32, "wavenumbers_cm-1": "202i 54 77 88 94 118 135 158 175 180 207 211 219 223 230 267 298 312 332 414 437 483 489 532 790 814 924 933 993 1007 1041 1061 1071 1076 1079 1111 1136 1156 1201 1221 1286 1308 1330 1360 1380 1401 1404 1412 1414 1418 1424 1428 1433 1440 1444 1454 1467 2824 2835 2881 2921 2922 2925 2926 2934 2981 3001 3002 3005 3010 3033 3034", "structure_Å": "Co1 0.00 0.00 0.57; C2 -0.86 2.19 3.58; H3 -0.97 3.09 2.95; H4 0.20 1.91 3.57; H5 -1.14 2.46 4.62; N6 -1.68 1.12 3.06; C7 -1.44 -0.21 3.56; H8 -1.86 -0.96 2.87; H9 -1.86 -0.38 4.57; H10 -0.35 -0.40 3.62; C11 -2.76 1.42 2.17; H12 -2.97 2.50 2.24; C13 -4.02 0.60 2.52; H14 -3.95 -0.41 2.08; H15 -4.05 0.49 3.62; N16 -5.35 1.14 2.11; C17 -5.58 2.51 2.64; H18 -4.94 3.23 2.12; H19 -5.37 2.52 3.72; H20 -6.63 2.78 2.45; C21 -6.38 0.23 2.70; H22 -7.38 0.56 2.36; H23 -6.32 0.28 3.80; H24 -6.20 -0.79 2.34; Si(s) -0.03 0.01 -1.58; Co(s) -1.91 -1.06 -0.62; Co(s) 1.87 -1.08 -0.63; Co(s) -0.07 2.17 -0.60; Si(s) -0.03 -2.24 0.16; Si(s) -2.04 1.12 0.29; Si(s) 1.92 1.16 0.19; Si(s) -5.67 1.12 0.03"}}, "run_times": ["a search for a fragment's poses with the learned potential PET-MAD (132 atoms): 1,318 s on 16 vCPUs (AMD EPYC).", "a search for a step's saddles with the learned potential PET-MAD (132 atoms): 3,191 s on 16 vCPUs (AMD EPYC).", "rev-vdW-DF2 search for a saddle and its ends in our DFT code, with the learned potential PET-MAD choosing the steps, 2 runs (132 atoms): 966 to 1,725 s each on 16 vCPUs (AMD EPYC).", "rev-vdW-DF2 relaxation of a slab in our DFT code (108 atoms): 32 s on 16 vCPUs (AMD EPYC).", "rev-vdW-DF2 single point on a slab in our DFT code, with a search for lower electronic states, 2 runs (108 atoms): 19 to 245 s each on 16 vCPUs (AMD EPYC).", "r²SCAN+rVV10 single point on a slab in our DFT code, with a search for lower electronic states (108 atoms): 115 s on 16 vCPUs (AMD EPYC).", "optB88-vdW single point on a slab in our DFT code, with a search for lower electronic states (108 atoms): 45 s on 16 vCPUs (AMD EPYC).", "RPBE single point on a slab in our DFT code, with a search for lower electronic states (108 atoms): 34 s on 16 vCPUs (AMD EPYC).", "searches for saddles and their ends with a learned potential, and not DFT (132 atoms): 12 s on one shared H100.", "rev-vdW-DF2 single point on a slab in our DFT code, with a search for lower electronic states (132 atoms): 398 s on 32 vCPUs (Intel Xeon).", "r²SCAN+rVV10 single point on a slab in our DFT code, with a search for lower electronic states (132 atoms): 385 s on 32 vCPUs (Intel Xeon).", "optB88-vdW single point on a slab in our DFT code, with a search for lower electronic states (132 atoms): 222 s on 32 vCPUs (AMD EPYC).", "RPBE single point on a slab in our DFT code, with a search for lower electronic states (132 atoms): 482 s on 32 vCPUs (Intel Xeon).", "rev-vdW-DF2 force constants of an adsorbate by finite differences in our DFT code, 4 runs (132 atoms): 1,007 to 2,358 s each on 16 vCPUs (AMD EPYC, Intel Xeon)."]}